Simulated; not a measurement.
{"formula": "ZnTlSb", "space_group": "Pnma", "property": "band gap", "method": {"name": "HSE06, without phonons or spin–orbit coupling, but for the values that name the coupling", "program": "dft", "known_error": "In our tests on 27 semiconductors to which it gave under 1 eV, HSE06 missed the measured gap by 0.2 eV on average."}, "notes": ["HSE06's band edges were sought on its k-mesh, at points where the ground state's bands lie at or near their edges, and where its own levels pointed to a narrower gap. So a place that symmetry doesn't fix is usually taken from those bands, and is only rough.", "The change that spin–orbit coupling makes to the gap is from HSE06 made self-consistent with it.", "The gap with the coupling is the one to compare with measurement.", "In our tests on 16 gaps under 4 eV, HSE06 with the coupling was 0.2 eV narrower than measured on average, and it can be 1 eV narrower in an ionic crystal.", "Coordinates of k are in the reciprocal axes of the conventional cell."], "caution": "Some of these results are doubtful; see the notes after them.", "values": {"band_gap_eV": 0.36, "gap_type": "indirect", "valence_top_at": "near k = (0.26, 0, 0)", "conduction_bottom_at": "near k = (0, 0, 0.46)", "least_direct_gap_eV": 0.55, "least_direct_gap_at": "near k = (0.22, 0, 0)", "band_gap_with_spin_orbit_eV": 0.1, "least_direct_gap_with_spin_orbit_eV": 0.39}, "structure": {"cell": {"a": 8.692, "b": 4.705, "c": 7.427}, "sites": [["Zn", "4c", 0.1577, 0.25, 0.0892], ["Tl", "4c", 0.4841, 0.25, 0.8365], ["Sb", "4c", 0.3262, 0.25, 0.3966]], "relaxed_in": "r²SCAN+rVV10", "starting_structure": "a calculated one, made by putting other elements into a structure from the Materials Project or the Crystallography Open Database and relaxing it with the learned potential PET-OMat"}, "ground_state": {"method": "r²SCAN+rVV10", "program": "dft", "energy_above_hull_meV_per_atom": 0, "band_gap_eV": 0.28, "band_gap_with_spin_orbit_eV": 0.0, "magnetic_order": "none"}, "notes_on_the_results": {"notes": ["In so narrow a gap the coupling may have inverted the bands, which this calculation doesn't check."]}, "run_times": {"this_property": ["HSE06 single point with band energies, 11 runs (12 atoms): from 15 s (45 k-points, bands at 12 k-points) to 47 s (45 k-points, bands at 14 k-points) on 16 vCPUs, summing to 6.0 min.", "HSE06+SOC single point with band energies, 4 runs (12 atoms, 45 k-points): from 2.7 min (bands at 1 k-point) to 4.7 min (bands at 12 k-points) on 32 vCPUs (Intel Xeon), summing to 15 min.", "Together these used 9.6 vCPU-hours."]}}